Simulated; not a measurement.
{"formula": "Sr2Cu3SnGe4", "space_group": "P-4m2", "property": "Bader charges", "method": {"name": "r²SCAN, with Bader's analysis of the density", "program": "our DFT code", "known_error": "In our tests on over 100 crystals, our DFT code's and VASP's mean charges of an element differed by 0.01 e in the median, and by about 0.3 e at most, in perchlorates, where our DFT code's match a calculation with all the electrons."}, "notes": ["Sites are numbered by element in the order of the structure's list, and are given only where an element's atoms differ by 0.05 e or more.", "A Bader charge is not an oxidation state: in a salt it's usually smaller, and in an alloy it also counts how the atoms share the space.", "Our own script averages the atoms' charges, and gives any maximum of the density on a bond between two like atoms of a non-metal or metalloid to those atoms.", "Electrons between the atoms, as in an electride, count as an atom's unless the density has a maximum there.", "The values leave out spin–orbit coupling."], "values": {"mean_charges_e": {"Sr": 1.38, "Cu": -0.22, "Sn": 0.13, "Ge": -0.55}, "charges_of_unlike_sites_e": {"Cu1": -0.11, "Cu2": -0.28, "Ge1": -0.38, "Ge2": -0.37, "Ge3": -0.74}, "mean_basin_volumes_Å3": {"Sr": 18.4, "Cu": 16.4, "Sn": 23.6, "Ge": 22.5}}, "structure": {"cell": {"a": 4.296, "c": 10.8}, "sites": [["Sr", "2g", 0, 0.5, 0.2646], ["Cu", "1a", 0, 0, 0], ["Cu", "2g", 0, 0.5, 0.6206], ["Sn", "1b", 0.5, 0.5, 0], ["Ge", "1c", 0.5, 0.5, 0.5], ["Ge", "1d", 0, 0, 0.5], ["Ge", "2g", 0, 0.5, 0.8473]], "relaxed_in": "r²SCAN", "starting_structure": "a calculated one from the Alexandria database"}, "ground_state": {"method": "r²SCAN", "program": "our DFT code", "energy_above_hull_meV_per_atom": 67, "magnetic_order": "none"}, "run_times": {"this_property": ["Our DFT code, r²SCAN single point with Bader charges (10 atoms, 432 k-points): 54 s on 4 vCPUs (AMD EPYC)."]}}